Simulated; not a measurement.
{"formula": "La3Si2O", "space_group": "C2/c", "property": "electric field gradients and quadrupole couplings", "method": {"name": "r²SCAN", "program": "dft", "known_error": "In our tests on 74 crystals, 83 quadrupole couplings of various elements lay typically 10% from the measured ones, and within 25% four times in five, though small ones can be far off."}, "notes": ["The gradients are for atoms at rest. Vzz is the tensor's principal value of largest size. A coupling is the size of eQVzz/h, for the isotope's tabulated quadrupole moment Q (Stone, IAEA, INDC(NDS)-0833, 2021). A site's number counts its element's sites in the structure's order."], "caution": "Some of these results are doubtful; see the notes after them.", "values": {"sites": {"La1": {"Vzz_1e21_V_per_m2": -5.91, "asymmetry": 0.48, "Vzz_axis": "at 90° to its shortest bond (to O)", "isotope": "139La", "quadrupole_coupling_size_MHz": 29.5, "highest_NQR_line_MHz": 6.16}, "La2": {"Vzz_1e21_V_per_m2": -17.2, "asymmetry": 0.69, "Vzz_axis": "towards a neighbouring O", "isotope": "139La", "quadrupole_coupling_size_MHz": 85.9, "highest_NQR_line_MHz": 17.5}, "Si": {"Vzz_1e21_V_per_m2": 2.55, "asymmetry": 0.74}, "O": {"Vzz_1e21_V_per_m2": 3.1, "asymmetry": 0.33, "isotope": "17O", "quadrupole_coupling_size_MHz": 1.92, "highest_NQR_line_MHz": 0.564}}}, "structure": {"cell": {"a": 12.265, "b": 6.278, "c": 8.053, "beta": 101.65}, "sites": [["La", "4e", 0, 0.0947, 0.25], ["La", "8f", 0.1454, 0.3918, 0.6501], ["Si", "8f", 0.1756, 0.1297, 0.0185], ["O", "4e", 0, 0.453, 0.25]], "relaxed_in": "r²SCAN", "starting_structure": "a calculated one from the Alexandria database"}, "ground_state": {"method": "r²SCAN", "program": "dft", "energy_above_hull_meV_per_atom": 84, "magnetic_order": "none"}, "notes_on_the_results": {"notes": ["At Si and O, a coarser mesh of k-points may change the gradient by up to a quarter, or by 0.04 × 10²¹ V/m² where it is small."]}, "run_times": {"this_property": ["r²SCAN single point with electric field gradients, 2 runs (12 atoms): 12 s (288 k-points) and 24 s (648 k-points) on 16 vCPUs (AMD EPYC)."]}}